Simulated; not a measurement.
{"property": "migration barrier of a dopant or an impurity", "host": "SiC", "host_structure": "3C", "guest": "Pd", "defect": "interstitial Pd", "charge": 0, "unpaired_electrons": 0, "choice_of_charge": "A rough first look in r²SCAN tried the charges +2, +1 and 0. This one was taken as the lowest of those over part of the gap. It needn't be the stable one at a given Fermi level.", "definition": "The highest point of the lowest path that was found on which the guest can travel without end in at least one direction, counted from the defect's lowest form (a form is a relaxed local minimum), at a fixed charge and spin. As for diffusion in equilibrium, the path needn't pass through that form, though a guest that starts there has to get out of it first. The guest may take a host atom's site while that atom stays beside it (within 3.3 Å for the lowest form, unless the path has a lower one, and about 4.7 Å on the way, or 0.3 Å more in the larger cell). It leaves out the energy to form the defect, and any trapping at others.", "method": "Plane-wave PAW DFT in our DFT code, on the host's r²SCAN lattice, with the supercell fixed and all atoms free. Forms were relaxed from many starts and joined by climbing-image elastic bands, in r²SCAN at 420 eV, in 128 sites with one mean-value k-point. The search then went on from its low forms and hops in 250 sites with one mean-value k-point. In all it took 41 relaxations and 19 bands in r²SCAN. r²SCAN's barrier is from single points on the deciding structures, at 520 eV with 2×2×2 k-points. HSE06's adds to each of those the change from r²SCAN to HSE06 in the 128-site cell, where both relaxed the forms and the bands. HSE06 had no search of its own. The barrier has no spin polarisation. Single points at 420 eV, with the searches' k-points, then tested the lowest form and the highest saddle against r²SCAN's triplet and, if that lay under 2.5 eV above, against a start with opposite spins. Warnings about magnetism can come from those. There is no zero-point, thermal, spin–orbit or added dispersion term.", "known_errors": "Against measured barriers of interstitials, r²SCAN missed 13 in covalent semiconductors, mostly silicon, by 0.11 eV on average (at worst 0.75 too low); 5 of H, Li and He in TiO₂, SnO₂ and In₂O₃ by 0.42 eV on average (at worst 1.15 too low); and 10 loosely measured ones, most in nitrides, by 0.43 eV on average (at worst 1.15 too low). HSE06 did about as well. None was of a halogen or in HfO₂, ZrO₂ or Al₂O₃, and a measured barrier can include trapping or be along a harder direction. The search can miss a lower form or path. A second one, with other random starts and twice the effort, moved 3 of 97 barriers by over 0.1 eV. VASP, on the same structures, came within 0.02 eV of 18 r²SCAN barriers of closed-shell defects in hosts with a gap, on average, and 0.11 at worst.", "migration_barrier_eV": {"r2SCAN": 1.86, "HSE06": 1.93}, "r2SCAN_barrier_is_for_travel": "in all three dimensions, to within about 0.05 eV", "directions": {"about": "These are r²SCAN's as relaxed, and those by extent count from form A. Directions and planes are in the conventional cell, and stand for their equivalents, which together may span more dimensions than one path does. All but the lowest had a lighter search, and so are upper bounds.", "r2SCAN_barriers_by_extent_of_travel_eV": {"in all three dimensions": 1.87}}, "path": {"about": "Structures and energies here are r²SCAN's as relaxed, before the final single points, and energies count from form A. A letter stands for all of a form's copies by symmetry, and a hop may be taken either way. Up to five of the lowest forms are listed, with those on the path. Other atoms than those named may lie well off their sites.", "forms": {"A": {"r2SCAN_energy_eV": 0.0, "is": "Pd between the sites. Nearest to the guest are 4 C at 2.07 to 2.08 Å and 6 Si at 2.31 to 2.32 Å."}, "B": {"r2SCAN_energy_eV": 1.78, "is": "Pd on a site of Si, with a displaced Si atom 2.1 Å from it. Nearest to the guest are 2 C at 2.05 to 2.06 Å, 1 Si at 2.12 Å and 2 C at 2.36 to 2.38 Å."}, "C": {"r2SCAN_energy_eV": 1.87, "is": "Pd between the sites. Nearest to the guest are 4 Si at 2.12 to 2.13 Å and 6 C at 2.29 to 2.31 Å."}, "D": {"r2SCAN_energy_eV": 2.16, "is": "Pd 0.4 Å from a site of C, with a displaced C atom 2.2 Å from it. Nearest to the guest are 1 C at 2.22 Å and 4 Si at 2.24 Å."}}, "hops": [{"hop": 1, "between": ["A", "A"], "largest_moves": "Pd by 3.1 Å", "r2SCAN_energies_along_it_eV": [0.0, 0.1, 0.43, 1.35, 1.88, 1.37, 0.53, 0.11, 0.0], "is_the_highest": true}], "a_sequence_of_hops_that_repeats": [1], "at_the_highest_saddle": "Nearest to the guest are 1 C at 2.04 Å, 4 Si at 2.05 to 2.28 Å and 4 C at 2.30 to 2.43 Å."}, "r2SCAN_as_relaxed_by_sites_in_the_supercell_eV": {"128": 1.9, "250": 1.87, "128, for the larger cell's form and saddle": 1.9}, "structures": {"about": "The cells are the host's r²SCAN ones. The atoms are those within 4.5 Å of the guest, in Å from it, as r²SCAN relaxed them. The saddle needn't lie beside the lowest form.", "space_group": "F-43m (216)", "conventional_cell_ang": [[4.356, 0.0, 0.0], [0.0, 4.356, 0.0], [0.0, 0.0, 4.356]], "supercell_ang": [[0.0, 10.891, 10.891], [10.891, 0.0, 10.891], [10.891, 10.891, 0.0]], "lowest_form": ["Pd 0.00 0.00 0.00", "C 1.19 1.20 -1.20", "C 1.19 -1.20 1.20", "C -1.21 -1.20 -1.20", "C -1.21 1.20 1.20", "Si 2.31 0.00 0.00", "Si -0.01 0.00 -2.32", "Si -0.01 -2.32 0.00", "Si -0.01 2.32 0.00", "Si -0.01 0.00 2.32", "Si -2.32 0.00 0.00", "C 3.30 -1.11 -1.11", "C 1.10 -1.11 -3.30", "C 1.10 -3.30 -1.11", "C 3.30 1.11 1.11", "C 1.10 3.30 1.11", "C 1.10 1.11 3.30", "C -1.12 1.11 -3.30", "C -1.12 3.30 -1.11", "C -1.12 -3.30 1.11", "C -1.12 -1.11 3.30", "C -3.31 1.11 -1.11", "C -3.31 -1.11 1.11", "Si 2.18 -2.18 -2.18", "Si 2.18 2.18 2.18", "Si -2.19 2.18 -2.18", "Si -2.19 -2.18 2.19", "Si 2.22 2.23 -2.23", "Si 2.22 -2.23 2.23", "Si -2.23 -2.23 -2.22", "Si -2.23 2.23 2.23"], "highest_saddle": ["Pd 0.00 0.00 0.00", "C 1.97 0.38 0.38", "Si 0.43 -1.42 -1.42", "Si 0.77 1.42 1.42", "Si -1.64 -0.99 1.25", "Si -1.64 1.25 -0.99", "C -0.56 0.09 -2.23", "C -0.56 -2.23 0.09", "C -0.47 0.16 2.38", "C -0.47 2.38 0.16", "C -2.72 0.12 0.12", "Si 2.83 1.25 -0.93", "Si 2.83 -0.93 1.25", "Si 0.61 1.20 -3.17", "Si 0.61 -3.17 1.20", "C 1.69 2.29 -2.05", "C 1.69 -2.05 2.29", "Si 0.62 3.40 -0.96", "Si 0.62 -0.96 3.40", "C 1.80 -2.20 -2.20", "Si -1.64 -1.00 -3.22", "Si -1.64 -3.22 -1.00", "C 1.80 2.45 2.45", "Si -1.57 1.23 3.41", "Si -1.57 3.41 1.23", "C -2.69 -2.08 -2.08", "Si -3.77 -0.98 -0.98", "C -2.67 2.32 -2.08", "C -2.67 -2.08 2.32", "Si -3.76 1.22 1.22", "C -2.66 2.31 2.31", "Si 2.82 -0.96 -3.18", "Si 2.82 -3.18 -0.96", "C 3.87 0.12 -2.05", "C 3.87 -2.05 0.12"]}, "warnings_in_any_run_including_those_set_aside": {"cutoff_below_recommended": "The cutoff of 420 eV is below the recommended 500 eV.", "lost_moment": "An atom or the cell lost its initial magnetic moment.", "barrier_in_doubt": "The path is highest at an end point, so it has no barrier, to the accuracy of force_tolerance.", "neb_end_point": "The last end point has a residual force of 0.154 eV/Å, so the barrier from this end point is underestimated.", "no_starting_moments": "The calculation may have missed a lower-energy magnetic state."}, "run_times": ["a first look at one charge, with several r²SCAN relaxations side by side, in our DFT code (129 atoms): 290 s on 16 vCPUs (AMD EPYC).", "a stretch of the search, which is many r²SCAN relaxations and elastic bands, in our DFT code, 2 runs (129 to 251 atoms): 1,393 to 1,621 s each on 16 vCPUs (AMD EPYC).", "r²SCAN single point, in our DFT code, 2 runs (129 atoms): 20 to 24 s each on 16 vCPUs (AMD EPYC).", "r²SCAN single point, at the higher cutoff and on the finer mesh, in our DFT code, 3 runs (251 atoms): 89 to 119 s each on 16 vCPUs (AMD EPYC).", "relaxations in r²SCAN and then in HSE06, in our DFT code (129 atoms): 91 s on 16 vCPUs (AMD EPYC).", "elastic bands in r²SCAN and then in HSE06, with their ends' relaxations, in our DFT code, 2 runs (129 atoms): 491 to 573 s each on 16 vCPUs (AMD EPYC).", "HSE06 single point, in our DFT code (129 atoms): 56 s on 16 vCPUs (AMD EPYC).", "r²SCAN single points that test a closed shell against spin-polarised states, in our DFT code (251 atoms): 274 s on 16 vCPUs (AMD EPYC).", "r²SCAN and HSE06 single points that test a closed shell against spin-polarised states, in our DFT code, 2 runs (129 atoms): 393 to 431 s each on 16 vCPUs (AMD EPYC)."]}